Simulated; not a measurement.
{"series": "A free film of cubic P-43m (the rhombohedral R3m phase before any strain) HfO2 with (111) faces, 5 layers of cations thick, at its crystal's own lattice, with n × (H2O taken up) on each face of the cell", "what_changes": "the number n", "about": "These values are gathered from the members' own records, and the series may have further members that aren't given here. A pair of members is compared in the methods that have both. The methods disagree on it if two put it in opposite orders, each by more than any stated margin, and it's otherwise too close to tell if one is within that margin. Signs are counted likewise. A percentage is null where the mean size is within the margin. Agreement between methods doesn't show that they're right.", "quantities": [{"quantity": "the film's energy over the compound's usual crystal, against free H2O at 0 K, in meV per cation", "methods_and_checks": ["Single points, in VASP unless another code is named, on r²SCAN+rVV10 structures that the learned potential PET-MAD searched, at 0 K with static nuclei. One-shot HSE06 is HSE06's energy and levels on r²SCAN+rVV10's orbitals, without self-consistency. r²SCAN+rVV10's adsorption energies of water, with no vibrations, against 10 heats measured on oxides' powders: 39% off on average (our mark is 25%), and 10 are too large in size; the changes between them are 59% off (mark 50%), and 26 of 33 go the right way. This missed our marks. r²SCAN+rVV10's adsorption energies of water and ammonia, with no vibrations, against 6 from thermal desorption off single faces of TiO2 and MgO: 24% off on average (our mark is 25%), and 5 are too large in size; the changes between them are 40% off (mark 50%), and 6 of 6 go the right way. This met our marks. r²SCAN+rVV10's surface energies with water, against 7 measured on powders: 62% off on average (our mark is 25%), and 0 are too large in size; the changes between them are 92% off (mark 50%), and 13 of 17 go the right way. This missed our marks. A search with twice the effort, from another seed, found a lower form, by over 0.02 J/m², in 3 of 34 films with an ending or moved ions that keep their phase. The largest gain was 0.09 J/m², or 8% of their mean surface energy. The records give the forms so found, but a film with no such start may have missed as much."], "members": [{"member": "n = 2", "note": "It has left its phase, as it was cut, and its middle fits the polar orthorhombic (Pca2₁) crystal. Its cut leaves two unlike faces.", "r²SCAN+rVV10": 228.7, "r²SCAN": 201.0, "PBEsol": 184.1, "LDA": 157.9, "one-shot HSE06": 202.6}, {"member": "n = 4", "note": "It has left its phase, as it was cut, and its middle fits the polar orthorhombic (Pca2₁) crystal. Some of its molecules are on no cation, and its levels depend on how those are turned, so they aren't compared. Its cut leaves two unlike faces.", "r²SCAN+rVV10": 15.1, "r²SCAN": 21.6, "PBEsol": -2.7, "LDA": -115.3, "one-shot HSE06": 63.0}], "agreement": {"margin": 3.0, "all methods": {"on_each_member's_sign": {"agree": 1, "disagree": 1}, "on_each_pair's_order": {"agree": 1, "disagree": 0}}, "r²SCAN against r²SCAN+rVV10": {"on_each_member's_sign": {"agree": 2, "disagree": 0}, "on_each_pair's_order": {"agree": 1, "disagree": 0}, "mean_difference": -10.6, "mean_absolute_difference_as_percent_of_the_mean_size": 14.0, "mean_absolute_difference_in_changes_between_members_as_percent_of_their_mean_size": 16.0}, "PBEsol against r²SCAN+rVV10": {"on_each_member's_sign": {"agree": 1, "disagree": 0, "too_close_to_tell": 1}, "on_each_pair's_order": {"agree": 1, "disagree": 0}, "mean_difference": -31.2, "mean_absolute_difference_as_percent_of_the_mean_size": 25.6, "mean_absolute_difference_in_changes_between_members_as_percent_of_their_mean_size": 12.5}, "LDA against r²SCAN+rVV10": {"on_each_member's_sign": {"agree": 1, "disagree": 1}, "on_each_pair's_order": {"agree": 1, "disagree": 0}, "mean_difference": -101.0, "mean_absolute_difference_as_percent_of_the_mean_size": 82.5, "mean_absolute_difference_in_changes_between_members_as_percent_of_their_mean_size": 27.9}, "one-shot HSE06 against r²SCAN+rVV10": {"on_each_member's_sign": {"agree": 2, "disagree": 0}, "on_each_pair's_order": {"agree": 1, "disagree": 0}, "mean_difference": 10.9, "mean_absolute_difference_as_percent_of_the_mean_size": 30.4, "mean_absolute_difference_in_changes_between_members_as_percent_of_their_mean_size": 34.6}}}, {"quantity": "the energy of the change from the bare film, against free H2O at 0 K, in eV for each (H2O taken up)", "methods_and_checks": ["Single points, in VASP unless another code is named, on r²SCAN+rVV10 structures that the learned potential PET-MAD searched, at 0 K with static nuclei. One-shot HSE06 is HSE06's energy and levels on r²SCAN+rVV10's orbitals, without self-consistency. r²SCAN+rVV10's adsorption energies of water, with no vibrations, against 10 heats measured on oxides' powders: 39% off on average (our mark is 25%), and 10 are too large in size; the changes between them are 59% off (mark 50%), and 26 of 33 go the right way. This missed our marks. r²SCAN+rVV10's adsorption energies of water and ammonia, with no vibrations, against 6 from thermal desorption off single faces of TiO2 and MgO: 24% off on average (our mark is 25%), and 5 are too large in size; the changes between them are 40% off (mark 50%), and 6 of 6 go the right way. This met our marks. r²SCAN+rVV10's surface energies with water, against 7 measured on powders: 62% off on average (our mark is 25%), and 0 are too large in size; the changes between them are 92% off (mark 50%), and 13 of 17 go the right way. This missed our marks. A search with twice the effort, from another seed, found a lower form, by over 0.02 J/m², in 3 of 34 films with an ending or moved ions that keep their phase. The largest gain was 0.09 J/m², or 8% of their mean surface energy. The records give the forms so found, but a film with no such start may have missed as much."], "members": [{"member": "n = 2", "note": "It has left its phase, as it was cut, and its middle fits the polar orthorhombic (Pca2₁) crystal. Its cut leaves two unlike faces.", "r²SCAN+rVV10": -1.673, "r²SCAN": -1.59, "PBEsol": -1.489, "LDA": -1.82, "one-shot HSE06": -1.469}, {"member": "n = 4", "note": "It has left its phase, as it was cut, and its middle fits the polar orthorhombic (Pca2₁) crystal. Some of its molecules are on no cation, and its levels depend on how those are turned, so they aren't compared. Its cut leaves two unlike faces.", "r²SCAN+rVV10": -1.371, "r²SCAN": -1.243, "PBEsol": -1.211, "LDA": -1.593, "one-shot HSE06": -1.083}], "agreement": {"margin": 0.03, "all methods": {"on_each_member's_sign": {"agree": 2, "disagree": 0}, "on_each_pair's_order": {"agree": 1, "disagree": 0}}, "r²SCAN against r²SCAN+rVV10": {"on_each_member's_sign": {"agree": 2, "disagree": 0}, "on_each_pair's_order": {"agree": 1, "disagree": 0}, "mean_difference": 0.105, "mean_absolute_difference_as_percent_of_the_mean_size": 6.9, "mean_absolute_difference_in_changes_between_members_as_percent_of_their_mean_size": 14.9}, "PBEsol against r²SCAN+rVV10": {"on_each_member's_sign": {"agree": 2, "disagree": 0}, "on_each_pair's_order": {"agree": 1, "disagree": 0}, "mean_difference": 0.172, "mean_absolute_difference_as_percent_of_the_mean_size": 11.3, "mean_absolute_difference_in_changes_between_members_as_percent_of_their_mean_size": 7.9}, "LDA against r²SCAN+rVV10": {"on_each_member's_sign": {"agree": 2, "disagree": 0}, "on_each_pair's_order": {"agree": 1, "disagree": 0}, "mean_difference": -0.184, "mean_absolute_difference_as_percent_of_the_mean_size": 12.1, "mean_absolute_difference_in_changes_between_members_as_percent_of_their_mean_size": 24.8}, "one-shot HSE06 against r²SCAN+rVV10": {"on_each_member's_sign": {"agree": 2, "disagree": 0}, "on_each_pair's_order": {"agree": 1, "disagree": 0}, "mean_difference": 0.246, "mean_absolute_difference_as_percent_of_the_mean_size": 16.2, "mean_absolute_difference_in_changes_between_members_as_percent_of_their_mean_size": 27.8}}}]}